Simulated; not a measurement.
{"formula": "CuCrTiS4", "space_group": "P2", "property": "relaxed structure and formation energy", "method": {"name": "r²SCAN", "program": "dft", "known_error": "On compounds other than oxides and halides in our tests, it missed measured formation enthalpies by 0.06 eV per atom and volumes by 1.6% on average. Its competing phases and elements may have used any of our builds. Put on one zero, their energies agreed within 0.13 meV per atom in nine of ten, but about one magnetic run in fifty ended in another state."}, "notes": ["The hull is built from a list of measured and predicted phases of these elements, in the same method. Most of those were relaxed by a learned potential and then loosely by DFT, which in a few left the potential's cell as it was.", "In our tests the cohesive energies of 22 transition metals missed by 0.4 eV per atom on average, and a compound carries its elements' errors in proportion.", "A label such as Cu1 counts that element's sites, in the structure's order.", "The formation energy is relative to fcc Cu, antiferromagnetic bcc Cr, ω-Ti (lower in r²SCAN than its usual form) and orthorhombic S₈.", "Its gap is called direct or indirect in the zone of the magnetic cell, which is twice as large as the crystal's primitive cell and folds its bands.", "r²SCAN can choose the wrong magnetic order, or give one to a crystal that really has none."], "caution": "Some of these results are doubtful; see the notes after them.", "values": {"formation_energy_eV_per_atom": -1.063, "energy_above_hull_meV_per_atom": 88, "cohesive_energy_eV_per_atom": 4.47, "band_gap_eV": 0.43, "gap_is_direct": false, "least_direct_gap_eV": 0.49, "density_g_per_cm3": 4.0, "volume_Å3_per_atom": 17.29, "magnetic_order": "antiferromagnetic", "kind_of_order_is_decided_in_this_method": true, "net_moment_μB_per_formula_unit": 0.0, "dimensions_of_bonding": 3, "is_polar": true, "nearest_neighbours_Å": {"Cu–S": 2.34, "Ti–S": 2.38, "Cr–S": 2.4}, "neighbours": {"Cu1": "6 S (2 at 2.35, 2 at 2.37 and 2 at 2.91 Å) and 2 Cr at 2.96 Å [CuS₆ octahedron, uneven bonds, angles 80 to 112°]", "Cu2": "6 S (2 at 2.34, 2 at 2.39 and 2 at 3.03 Å) and 2 Ti at 2.98 Å [CuS₆ octahedron, uneven bonds, angles 78 to 118°]", "Cr1": "6 S (2 at 2.40, 2 at 2.42 and 2 at 2.43 Å) and 2 Cu at 2.96 Å [CrS₆ octahedron]", "Cr2": "6 S (2 at 2.40, 2 at 2.41 and 2 at 2.44 Å) [CrS₆ octahedron]", "Ti1": "6 S (2 at 2.41, 2 at 2.43 and 2 at 2.48 Å) and 2 Cu at 2.98 Å [TiS₆ octahedron]", "Ti2": "6 S (2 at 2.38, 2 at 2.45 and 2 at 2.48 Å) [TiS₆ octahedron, angles 86 to 92°]", "S1": "2 Cu at 2.37 and 3.03 Å, 1 Cr at 2.42 Å and 2 Ti at 2.45 and 2.48 Å", "S2": "2 Cu at 2.34 and 2.91 Å, 2 Cr at 2.41 and 2.43 Å and 1 Ti at 2.41 Å", "S3": "1 Cu at 2.39 Å, 1 Cr at 2.40 Å and 2 Ti at 2.43 and 2.48 Å", "S4": "1 Cu at 2.35 Å, 1 Ti at 2.38 Å and 2 Cr at 2.40 and 2.44 Å"}, "shortest_distances_of_other_pairs_Å": {"Cu–Cu": 3.33, "Cr–Ti": 3.38, "Cr–Cr": 3.48, "Ti–Ti": 3.51}, "lowest_mixture_of_other_formulas": [{"formula": "Cu2CrTi3S8", "space_group": "R-3m", "share_of_atoms": 0.5, "formation_energy_eV_per_atom": -1.253, "structure_is_by_analogy": true}, {"formula": "Cu2Cr3TiS8", "space_group": "R-3m", "share_of_atoms": 0.5, "formation_energy_eV_per_atom": -1.019, "structure_is_by_analogy": true}], "energy_above_that_mixture_meV_per_atom": 73}, "measured": ["Measured on CuCrTiS4 (spinel, Fd-3m): density 3.93 g/cm³ (X-ray density)."], "structure": {"cell": {"a": 5.88, "b": 6.97, "c": 5.931, "beta": 95.29}, "sites": [["Cu", "1a", 0, 0, 0], ["Cu", "1a", 0, 0.4775, 0], ["Cr", "1c", 0.5, 1.0545, 0], ["Cr", "1d", 0.5, 0.3154, 0.5], ["Ti", "1c", 0.5, 0.5508, 0], ["Ti", "1d", 0.5, 0.8214, 0.5], ["S", "2e", 0.2598, 0.8091, 0.8153], ["S", "2e", 0.2653, 0.3039, 0.812], ["S", "2e", 0.2643, 0.5599, 0.3147], ["S", "2e", 0.2674, 0.0622, 0.3117]], "relaxed_in": "r²SCAN", "before_relaxation": {"source": "a calculated one from the Materials Project", "space_group": "P2", "cell": {"a": 5.865, "b": 6.864, "c": 5.908, "beta": 92.11}, "sites": [["Cu", "1a", 0, 0, 0], ["Cu", "1a", 0, 0.4952, 0], ["Cr", "1c", 0.5, 0.992, 0], ["Cr", "1d", 0.5, 0.2524, 0.5], ["Ti", "1c", 0.5, 0.4895, 0], ["Ti", "1d", 0.5, 0.7557, 0.5], ["S", "2e", 0.2537, 0.7496, 0.8265], ["S", "2e", 0.26, 0.2435, 0.8228], ["S", "2e", 0.2619, 0.4984, 0.3269], ["S", "2e", 0.2678, 0.0034, 0.3225]]}}, "notes_on_the_results": {"notes": ["DFT reaches this structure both by itself and after a learned potential has taken the relaxation's first steps. No distortion of lower symmetry was looked for, except any that an order of spins or orbitals brings, so the crystal may be unstable against one.", "The crystal's relaxation moved far from the starting structure.", "Through its 6 S, Cu1 shares faces with 2 Cr, edges with 2 Cu, and corners with 4 Cr and 8 Ti. Through its 6 S, Cu2 shares faces with 2 Ti, edges with 2 Cu, and corners with 8 Cr and 4 Ti. Through its 6 S, Cr1 shares faces with 2 Cu, edges with 2 Cr and 4 Ti, and corners with 4 Cu. Through its 6 S, Cr2 shares edges with 2 Cr and 4 Ti, and corners with 8 Cu. Through its 6 S, Ti1 shares faces with 2 Cu, edges with 4 Cr and 2 Ti, and corners with 4 Cu. Through its 6 S, Ti2 shares edges with 4 Cr and 2 Ti, and corners with 8 Cu.", "The crystal lies 88 meV per atom above another structure of this formula, one from the Materials Project in space group Imma. That structure has a formation energy of −1.151 eV per atom and 17.5 Å³ per atom, and is listed with 14 atoms in its primitive cell. On its own mesh of k-points, that structure's gap is zero in r²SCAN (a full calculation may find another magnetic order, and a gap that differs by about 1 eV).", "Without a U, the gap in r²SCAN of a compound with moments on an open d shell can be several times too narrow."]}, "run_times": {"relaxation_and_ground_state": ["The learned potential PET-OMat, first guess at the structure, which DFT may not use (14 atoms): 8 s on 4 vCPUs (AMD EPYC).", "r²SCAN single point, 10 runs (14 atoms): from 18 s (60 k-points, light settings) to 49 s (72 k-points, spin-polarised, light settings) on 4 vCPUs (Intel Xeon), summing to 6.4 min.", "r²SCAN single point, 16 runs (spin-polarised): from 15 s (28 atoms, 30 k-points, light settings) to 1.9 min (28 atoms, 80 k-points) on 16 vCPUs (Intel Xeon), summing to 9.2 min.", "r²SCAN relaxation, 3 runs (spin-polarised): from 32 s (14 atoms, 36 k-points, 11 steps) to 72 s (28 atoms, 48 k-points, 5 steps) on 16 vCPUs (Intel Xeon), summing to 2.5 min.", "r²SCAN single point with band energies, 2 runs (28 atoms, 80 k-points, spin-polarised): 92 s (bands at 30 k-points) and 2.4 min (bands at 106 k-points) on 16 vCPUs (Intel Xeon).", "Together these used 4.6 vCPU-hours."]}}